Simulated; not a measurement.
{"formula": "K2TlNbBr8", "space_group": "P-1", "property": "electric field gradients and quadrupole couplings", "method": {"name": "r²SCAN+rVV10", "program": "dft", "known_error": "In our tests on 74 crystals, 83 quadrupole couplings of various elements lay typically 10% from the measured ones, and within 25% four times in five, though small ones can be far off."}, "notes": ["The gradients are for atoms at rest. Vzz is the tensor's principal value of largest size. A coupling is the size of eQVzz/h, for the isotope's tabulated quadrupole moment Q (Stone, IAEA, INDC(NDS)-0833, 2021). A site's number counts its element's sites in the structure's order.", "Spin–orbit coupling is left out, which can move the gradients at and beside Tl. In our tests it moved some heavy elements' by next to nothing, and Bi's in Bi₂Se₃ by over half.", "We haven't compared a gradient at Tl with measurement, so the known error doesn't cover it."], "caution": "The crystal's structure or ground state is in some doubt; see the notes after the results.", "values": {"sites": {"K": {"Vzz_1e21_V_per_m2": 1.73, "asymmetry": 0.62, "isotope": "39K", "quadrupole_coupling_size_MHz": 2.52, "highest_NQR_line_MHz": 1.34}, "Tl": {"Vzz_1e21_V_per_m2": -25.0, "asymmetry": 0.36}, "Nb": {"Vzz_1e21_V_per_m2": 3.28, "asymmetry": 0.34, "isotope": "93Nb", "quadrupole_coupling_size_MHz": 25.4, "highest_NQR_line_MHz": 4.19}, "Br1": {"Vzz_1e21_V_per_m2": 15.7, "asymmetry": 0.44, "Vzz_axis": "towards a neighbouring Nb", "isotope": "79Br", "quadrupole_coupling_size_MHz": 117, "highest_NQR_line_MHz": 60.5}, "Br2": {"Vzz_1e21_V_per_m2": 5.88, "asymmetry": 0.53, "Vzz_axis": "towards a neighbouring Tl", "isotope": "79Br", "quadrupole_coupling_size_MHz": 43.9, "highest_NQR_line_MHz": 22.9}, "Br3": {"Vzz_1e21_V_per_m2": 19.1, "asymmetry": 0.3, "Vzz_axis": "towards a neighbouring Nb", "isotope": "79Br", "quadrupole_coupling_size_MHz": 143, "highest_NQR_line_MHz": 72.3}, "Br4": {"Vzz_1e21_V_per_m2": 15.0, "asymmetry": 0.22, "Vzz_axis": "towards a neighbouring Nb", "isotope": "79Br", "quadrupole_coupling_size_MHz": 112, "highest_NQR_line_MHz": 56.6}}}, "structure": {"cell": {"a": 6.381, "b": 7.585, "c": 9.195, "alpha": 93.78, "beta": 113.22, "gamma": 100.76}, "sites": [["K", "2i", 0.168, 0.5456, 0.8026], ["Tl", "1a", 0, 0, 0], ["Nb", "1b", 0, 0, 0.5], ["Br", "2i", 0.2162, 0.8566, 0.3638], ["Br", "2i", 0.2872, 0.3995, 0.1308], ["Br", "2i", 0.3152, 0.9877, 0.7767], ["Br", "2i", 0.2298, 0.309, 0.5041]], "relaxed_in": "r²SCAN+rVV10", "starting_structure": "a calculated one from the Alexandria database"}, "ground_state": {"method": "r²SCAN+rVV10", "program": "dft", "energy_above_hull_meV_per_atom": 50, "magnetic_order": "none"}, "notes_on_the_results": {"notes": ["By Löwdin's projections, Br1's p orbital along the axis of Vzz holds 1.67 electrons, and the two across it 1.80 each on average; Br3's p orbital along the axis of Vzz holds 1.67 electrons, and the two across it 1.82 each on average; Br4's p orbital along the axis of Vzz holds 1.67 electrons, and the two across it 1.81 each on average. These counts move charge from anions to cations, so they compare only between sites with like neighbours, and to about 0.03 electron. In our tests an imbalance of under 0.2 electron followed the gradient poorly.", "The remaining notes are on the crystal's structure and ground state.", "The crystal's relaxation moved far from the starting structure.", "At its size, the gap in r²SCAN+rVV10 is typically 20 to 40% too narrow, by our tests, and can be under half the real one."]}, "run_times": {"this_property": ["r²SCAN+rVV10 single point with electric field gradients (12 atoms, 120 k-points): 13 s on 16 vCPUs (Intel Xeon).", "r²SCAN+rVV10 single point (12 atoms, 120 k-points): 19 s on 16 vCPUs (Intel Xeon).", "Together these used 8.5 vCPU-minutes."]}}